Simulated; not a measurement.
{"formula": "Y4Mg3Al", "space_group": "R-3m", "property": "optical response and colour of a metal", "method": {"name": "r²SCAN", "program": "dft", "known_error": "In our tests on 21 metals, its reflectance near 633 nm missed the measured one by 4 percentage points in the median, but by 19 to 28 in copper, TiN and AuAl₂, and in an earlier test by 38 in VN."}, "notes": ["The spectrum is that of independent particles, without local fields or spin–orbit coupling. The free electrons' damping isn't calculated, but taken as 0.1 eV. The transitions between bands are smeared by 0.1 eV, and their lifetimes, which would smooth peaks and dips, are left out.", "A reflectance is a flat surface's at normal incidence, and the colour is that of its mirror reflection in daylight. They and ε are means over polarisations. The film is free-standing and has that mean ε, and the sunlight is AM1.5G. The sphere is far smaller than the wavelength, and a value for a range is a mean over photon energy.", "The lowest plasmon is taken as the first energy at which ε₁ rises through zero with an ε₂ under 2, or under 5 if that zero is sharp. The strongest peak of energy loss can lie far higher. Over 8 eV ε₁ often grazes zero, so the plasmon can be many eV wide, and another zero could have counted. Its energy hasn't been tested against measurement."], "values": {"unscreened_plasma_energy_of_free_electrons_eV": 2.83, "least_unscreened_plasma_energy_over_polarisations_eV": 2.55, "polarisation_of_plasmon_and_onset": "across c", "lowest_plasmon_eV": 12.05, "interband_onset_eV": null, "reflectance_percent": {"450 nm": 55, "550 nm": 53, "633 nm": 52, "650 nm": 52}, "permittivity_at_633_nm": {"ε1": 0.55, "ε2": 18}, "interband_ε2": {"0.5 eV": 35, "0.75 eV": 19, "1 eV": 19, "1.25 eV": 22, "1.5 eV": 24, "2 eV": 18, "3 eV": 12, "5 eV": 5.2}, "colour_CIELAB": {"L*": 78, "a*": 0, "b*": -2, "C*": 2}, "sunlight_absorbed_by_an_opaque_piece_percent": 46, "daylight_through_a_10_nm_film_percent": 25, "width_of_hyperbolic_range_eV": 0.0, "absorption_of_a_small_sphere_in_water_um2_per_um3": {"400 to 700 nm": 17, "700 to 1350 nm": 5.9}, "mean_interband_ε2_from_800_to_2500_nm": 22}, "structure": {"cell": {"a": 5.306, "c": 26.021}, "sites": [["Y", "6c", 0, 0, 0.1285], ["Y", "6c", 0, 0, 0.3788], ["Mg", "3a", 0, 0, 0], ["Mg", "6c", 0, 0, 0.2535], ["Al", "3b", 0, 0, 0.5]], "relaxed_in": "r²SCAN", "starting_structure": "a calculated one from the Alexandria database"}, "ground_state": {"method": "r²SCAN", "program": "dft", "energy_above_hull_meV_per_atom": 3, "magnetic_order": "none"}, "notes_on_the_results": {"notes": ["The free electrons' plasma energy is 2.83 eV (3.0 across c and 2.6 along c). The plasmon is given for light polarised across c, where the crystal conducts best. That polarisation's ε₁ first rises through zero at 0.85 eV, but with an ε₂ of 18 that is too damped to count as a plasmon. The lowest zero that is sharp, or has little loss, is the plasmon at 12.05 eV.", "Up to 8 eV, the mean ε₂ of the transitions between bands has local peaks of 24 at 1.4 eV and 6.0 at 5.8 eV. For light polarised across c, the ε₂ of the transitions between bands is already over 1 at 0.3 eV, the lowest energy that is looked at, so no onset is given. A clear window, in which it stays under 1 just above the plasmon, is looked for only where the plasmon lies under 5 eV.", "Between 0.5 and 5 eV, a small sphere of it in water absorbs with its most prominent peak at 4.37 eV, where its cross-section for each volume is 117 μm² per μm³ and ε is −2.9 + 3.6i for the polarisation that absorbs most. The sphere's plasmon needs ε₁ near −3.5 and a small ε₂.", "From 1.58 eV to 1.81 eV, ε₁ is negative for one polarisation and positive for another, and that is the widest of several such stretches. But to count as hyperbolic it has to be larger in size than ε₂ in both, and no such range is 0.05 eV wide. Within that stretch it comes nearest at 1.68 eV, where ε is −1.3 + 21i across c and 4.7 + 21i along c."]}, "run_times": {"this_property": ["r²SCAN single point with independent-particle optics (8 atoms, 256 k-points, 79 empty bands): 26 min on 4 vCPUs (AMD EPYC)."]}}